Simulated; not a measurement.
{"formula": "MgZnSe2", "space_group": "R3m", "property": "point defect", "of": {"defect": "Al on Mg's site"}, "method": {"name": "DD-RSH-CAM supercell at one k-point, with the atoms held where r²SCAN+rVV10 left them after a search in PBEsol, and corrected for its size", "program": "VASP 6.6.1, with our DFT code for the band gap and the permittivities, and pydefect 0.10.1 for the correction", "known_error": "Seventeen donors' levels were 0.19 eV from measured ones on average, but the six deeper than 0.1 eV were 0.4 off and the worst 1.7."}, "notes": ["Charges from +1 to −1 were calculated, in a supercell of 48 atoms whose images lie 10.8 Å apart. There, at one mean-value k-point, away from Γ, VASP relaxed twelve defect structures with PBEsol, and then, with r²SCAN+rVV10, the best at each charge that the defect held. A relaxation stops, often at its first step in the second functional, once it is predicted to gain under 4 meV more in the first or 8 meV in the second, and that gain is counted. One that runs out of steps may have up to 50 meV left. The size correction (after Kumagai and Oba) uses a static permittivity of 7.7 to 8.2 by axis.", "Only the nearest neighbours are listed, so longer bonds may be left out.", "A shallow level's depth isn't the hybrid's own, since the model takes its mass and permittivity from the study in r²SCAN.", "The remaining notes are on the crystal's structure and ground state.", "The gap in r²SCAN+rVV10 is typically 20 to 30% too narrow, by our tests."], "caution": "The crystal's structure or ground state is in some doubt; see the notes after the results.", "values": {"host_band_gap_eV": 3.58, "stable_charges": [1, 0], "transition_levels": [{"charges": "+1/0", "above_valence_band_eV": 3.54, "below_conduction_band_eV": 0.04, "kind": "shallow donor"}]}, "structure": {"cell": {"a": 4.084, "c": 20.106}, "sites": [["Mg", "3a", 0, 0, 0], ["Zn", "3a", 0, 0, 0.5001], ["Se", "3a", 0, 0, 0.1279], ["Se", "3a", 0, 0, 0.6216]], "relaxed_in": "r²SCAN+rVV10", "starting_structure": "a calculated one from the Alexandria database"}, "ground_state": {"method": "r²SCAN+rVV10", "program": "our DFT code", "energy_above_hull_meV_per_atom": 32, "magnetic_order": "none"}, "notes_on_the_results": {"notes": ["VASP then ran DD-RSH-CAM on three of the defect's structures and on the perfect cell, with the atoms held. Those are the states that were stable in r²SCAN or might become so, and the hybrid hasn't tested any other charge. The valence-band top is the perfect cell's highest level, moved by r²SCAN's step from its k-point to the true top, and the gap of 3.6 eV is DD-RSH-CAM's by our DFT code. DD-RSH-CAM's share of exact exchange falls from 100% at short range to 19% at long range, which is the inverse of the crystal's electronic permittivity, and is half way between at 0.4 Å.", "As the Fermi level rises through the gap, the defect's charge goes from +1 to 0. (+1/0) is shallow: no deeper state of its electron was found, and a hydrogen-like model with a calculated band mass of 0.17 free-electron masses binds it by roughly 0.035 eV. No negative state was found to be stable in the gap (though the crossing (+1/−1) lies only 0.20 eV inside the conduction band).", "Counting from the valence-band top, the study from r²SCAN+rVV10's energies, in HSE06's gap of 2.8 eV, has (+1/0) shallow, about 0.035 eV from the conduction-band bottom by a hydrogen-like model.", "At a charge of +1, it has 4 Se at 2.40 to 2.44 Å, where Mg had 4 Se at 2.53 to 2.57 Å.", "In DD-RSH-CAM some of the charge is in a band at a charge of 0, so that state is left out.", "These further numbers aren't settled. A state at a charge of 0 isn't counted, since some of the charge is in a band. If it is counted, then by DD-RSH-CAM's own states, at +1, 0 and −1, (+1/0) lies 0.35 eV inside the conduction band. The energy of so spread an electron depends on the cell. At its one k-point, the perfect crystal's lowest empty level lies 0.98 eV above the conduction-band bottom, and the electron gains up to 0.33 eV by exchange with itself.", "The remaining notes are on the crystal's structure and ground state.", "Another structure of this formula, one from Alexandria in space group Pna2_1, lies 8 meV per atom below the crystal."]}, "run_times": {"this_property": ["Our DFT code, r²SCAN DFPT permittivity and Born charges with their ground state (4 atoms, 196 k-points, further k-points of its own for the field's response): 39 s on 4 vCPUs (AMD EPYC).", "Our DFT code, RPA@r²SCAN dielectric matrix at one q-point with its ground state (4 atoms, 4 k-points, 869 empty bands, 150 eV screening cutoff): 8 s on 4 vCPUs (AMD EPYC).", "Our DFT code, DD-RSH-CAM single point (4 atoms, 108 k-points): 13 s on 16 vCPUs (AMD EPYC).", "Our DFT code, r²SCAN single point, 2 runs (4 atoms): 5 s (108 k-points) and 8 s (500 k-points) on 4 vCPUs (AMD EPYC).", "Our DFT code, r²SCAN single point with band energies, 2 runs (4 atoms, 108 k-points): 4 s (bands at 3 k-points) and 6 s (bands at 68 k-points) on 4 vCPUs (AMD EPYC).", "Our DFT code, HSE06 single point (4 atoms, 108 k-points): 12 s on 16 vCPUs (AMD EPYC).", "Our DFT code, r²SCAN single point with band energies (4 atoms, 196 k-points, bands at 4 k-points): 4 s on 4 vCPUs (AMD EPYC).", "Our DFT code, r²SCAN DFPT Γ-point phonons, permittivity and Born charges with their ground state (4 atoms, 196 k-points, further k-points of its own for the field's response): 30 s on 4 vCPUs (AMD EPYC).", "pydefect, finite-size charge corrections, 13 runs: 2 to 3 s each on 4 vCPUs (AMD EPYC), summing to 31 s.", "Its runs, timed or not, include those on the perfect crystal, and the semilocal search for the defect's structures."]}}